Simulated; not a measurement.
{"formula": "Cs4AsF", "space_group": "C2/c", "property": "refractive index and optical absorption", "method": {"name": "r²SCAN+rVV10 by independent particles, moved to HSE06's gap, without excitons, local fields, phonons or spin–orbit coupling", "program": "dft"}, "caution": "Some of these results are doubtful; see the notes after them.", "values": {"refractive_index_at_589_nm": null, "onset_of_direct_absorption_at_1_per_μm_eV": null}, "structure": {"cell": {"a": 10.111, "b": 17.246, "c": 7.675, "beta": 128}, "sites": [["Cs", "8f", 0.1268, 0.2027, 0.1267], ["Cs", "8f", 0.2524, 0.4744, 0.2745], ["As", "4e", 0, 0.6326, 0.25], ["F", "4e", 0, 0.0706, 0.25]], "relaxed_in": "r²SCAN+rVV10", "starting_structure": "a calculated one from the Alexandria database"}, "ground_state": {"method": "r²SCAN+rVV10", "program": "dft", "energy_above_hull_meV_per_atom": 72, "magnetic_order": "none"}, "notes_on_the_results": {"notes": ["The unshifted direct gap is under 0.15 eV. The dipoles grow as one over that gap, and a shift doesn't shrink them, so the absorption near the edge can be far too high. So none of the figures in these notes is given as a value.", "Optical spectrum by independent particles, in the DFT code with r²SCAN+rVV10, without excitons, local fields, phonons or spin–orbit coupling. Every transition is moved up by 0.31 eV, which makes the least direct gap 0.44 eV, as in HSE06. The band gap in HSE06 is 0.41 eV, and without phonons nothing is absorbed between the two.", "The transition across r²SCAN+rVV10's least direct gap, at Γ, is forbidden or nearly so: its Kane energy 2|p|²/m is under 0.01 eV. The first one at that point whose mean Kane energy is 1 eV or more lies 0.44 eV higher.", "Averaged over polarisations, absorption reaches 1 per μm (10⁴ cm⁻¹) at 0.77 eV, which is 0.36 eV above the band gap of 0.41 eV, and 10 per μm at 1.41 eV. At 589 nm (2.10 eV) it is 26 per μm. Direct absorption that is under 1 per μm, but can still matter in a thick piece, begins at the least direct gap of 0.44 eV.", "Some polarisation reaches 1 per μm at 0.74 eV, and at 0.85 eV all of them do, a spread of 0.11 eV. The first polarisation lies along b and the last at 11° from c, 90° apart.", "Up to 7 eV, the mean ε₂, smoothed by 0.1 eV, has peaks of 6.3 at 1.7 eV, 4.3 at 2.8 eV, 3.4 at 3.7 eV and 2.3 at 5.0 eV.", "With the ions held, the mean permittivity is 6.69 in the static limit, for a long-wave index of 2.59 and a birefringence of 0.272. At 589 nm the mean refractive index is 2.10 (1.54 at 3° from c, 2.35 nearly perpendicular to the bc plane and 2.45 along b), with a birefringence of 0.907. That photon's energy lies above the direct gap, so the index there is the real part of a complex one, and can change fast with the wavelength. The mean index doesn't rise from 656 nm to 486, where it is 2.18 and 1.94, so it has no Abbe number.", "Sunlight (AM1.5G) offers 66.9 mA/cm² above the band gap of 0.41 eV, of which a film 500 nm thick on a mirror, with no reflection at its front, absorbs 57.7. With only the radiative loss of a perfect absorber with that gap, the film's efficiency would be 8.5%.", "The shift exceeds the gap that it corrects, so the strength of the absorption near the edge is uncertain.", "The remaining notes are on the crystal's structure and ground state.", "In r²SCAN+rVV10, a gap as narrow as this crystal's is often half the real one, or less."], "on_the_method": {"known_error": "Our tests don't cover a spectrum that fails its checks."}}, "run_times": {"this_property": ["HSE06 single point with band energies, 2 runs (12 atoms, 36 k-points, bands at 5 k-points): 35 to 39 s each on 32 vCPUs (Intel Xeon).", "r²SCAN+rVV10 single point with independent-particle optics (12 atoms, 60 k-points, 145 bands, k·p interpolation between the k-points): 35 s on 16 vCPUs (Intel Xeon).", "r²SCAN+rVV10 single point with independent-particle optics (12 atoms, 60 k-points, 1 k-point for the optics, 18 empty bands): 17 s on 16 vCPUs (AMD EPYC).", "Together these used 53 vCPU-minutes."]}}